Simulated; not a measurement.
{"formula": "ZrIr", "space_group": "P2_1/m", "property": "optical response and colour of a metal", "method": {"name": "r²SCAN", "program": "dft", "known_error": "In our tests on 21 metals, its reflectance near 633 nm missed the measured one by 4 percentage points in the median, but by 19 to 28 in copper, TiN and AuAl₂, and in an earlier test by 38 in VN."}, "notes": ["The spectrum is that of independent particles, without local fields or spin–orbit coupling. The free electrons' damping isn't calculated, but taken as 0.1 eV. The transitions between bands are smeared by 0.1 eV, and their lifetimes, which would smooth peaks and dips, are left out.", "A reflectance is a flat surface's at normal incidence, and the colour is that of its mirror reflection in daylight. They and ε are means over polarisations. The film is free-standing and has that mean ε, and the sunlight is AM1.5G. The sphere is far smaller than the wavelength, and a value for a range is a mean over photon energy.", "The lowest plasmon is taken as the first energy at which ε₁ rises through zero with an ε₂ under 2, or under 5 if that zero is sharp. The strongest peak of energy loss can lie far higher. Over 8 eV ε₁ often grazes zero, so the plasmon can be many eV wide, and another zero could have counted. Its energy hasn't been tested against measurement."], "structure": {"cell": {"a": 3.147, "b": 4.52, "c": 5.218, "beta": 102.51}, "sites": [["Zr", "2e", 0.1088, 0.25, 0.2817], ["Ir", "2e", 0.4292, 0.25, 0.8127]], "relaxed_in": "r²SCAN", "starting_structure": "a calculated one from the Alexandria database"}, "values": {"unscreened_plasma_energy_of_free_electrons_eV": 4.83, "least_unscreened_plasma_energy_over_polarisations_eV": 3.63, "polarisation_of_plasmon_and_onset": "in the direction in which the crystal conducts best", "lowest_plasmon_eV": 15.37, "interband_onset_eV": null, "reflectance_percent": {"450 nm": 51, "550 nm": 51, "633 nm": 55, "650 nm": 55}, "permittivity_at_633_nm": {"ε1": 2.1, "ε2": 23}, "interband_ε2": {"0.5 eV": 29, "0.75 eV": 41, "1 eV": 40, "1.25 eV": 28, "1.5 eV": 24, "2 eV": 22, "3 eV": 17, "5 eV": 15}, "colour_CIELAB": {"L*": 77, "a*": 3, "b*": 1, "C*": 3}, "sunlight_absorbed_by_an_opaque_piece_percent": 43, "daylight_through_a_10_nm_film_percent": 23, "width_of_hyperbolic_range_eV": 0.0, "absorption_of_a_small_sphere_in_water_um2_per_um3": {"400 to 700 nm": 12, "700 to 1350 nm": 4.6}, "mean_interband_ε2_from_800_to_2500_nm": 34}, "ground_state": {"method": "r²SCAN", "program": "dft", "energy_above_hull_meV_per_atom": 30, "magnetic_order": "none"}, "notes_on_the_results": {"notes": ["The free electrons' plasma energy is 4.83 eV (5.7 along b, 4.9 along a and 3.6 perpendicular to the ab plane). The plasmon is given for light polarised in the direction in which the crystal conducts best. That polarisation's ε₁ first rises through zero at 1.62 eV, but with an ε₂ of 18 that is too damped to count as a plasmon. The lowest zero that is sharp, or has little loss, is the plasmon at 15.37 eV.", "Up to 8 eV, the mean ε₂ of the transitions between bands has a local peak of 46 at 0.9 eV. For light polarised in the direction in which the crystal conducts best, the ε₂ of the transitions between bands is already over 1 at 0.3 eV, the lowest energy that is looked at, so no onset is given. A clear window, in which it stays under 1 just above the plasmon, is looked for only where the plasmon lies under 5 eV.", "At 633 nm, by axis, ε is −6.2 + 24i at 6° from a, 3.2 + 17i along b and 9.3 + 27i nearly perpendicular to the ab plane. Depending on the polarisation, the reflectance runs from 49 to 62%, a contrast of 13 points.", "The absorption of a small sphere of it in water has no strong, clear peak between 0.5 and 5 eV, but rises to 36 μm² per μm³ by 5 eV. The sphere's plasmon needs ε₁ near −3.5 and a small ε₂.", "From 0.56 eV to 2.47 eV, ε₁ is negative for one polarisation and positive for another, and that is the widest of several such stretches. But to count as hyperbolic it has to be larger in size than ε₂ in both, and no such range is 0.05 eV wide. Within that stretch it comes nearest at 1.00 eV, where ε is −18 + 37i along b and 14 + 28i at 26° from c.", "The remaining notes are on the crystal's structure and ground state.", "The crystal lies 30 meV per atom above another structure of this formula, one from the Materials Project in space group Cmcm."]}, "run_times": {"this_property": ["r²SCAN single point with independent-particle optics (4 atoms, 864 k-points, 432-point k-mesh for the optics, 72 bands, k·p interpolation between the k-points): 80 s on 4 vCPUs (Intel Xeon)."]}}